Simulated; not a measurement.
{"formula": "ZrGeTeSe3", "space_group": "Cmc2_1", "property": "orbital make-up of the electronic states", "method": {"name": "r²SCAN+rVV10, with Löwdin's projections of the states", "program": "our DFT code", "known_error": "In our tests on 61 crystals, our DFT code and VASP agreed within 0.05 eV on a centre and 1 point on a share nine times in ten, but another choice of orbitals often changes a share by 10 to 60% of itself, and typically moves a centre by 0.1 eV, or by 0.3 for an early metal's d and 0.7 for a metal's p."}, "notes": ["Our DFT code projects the states on free atoms' orbitals, made orthogonal by Löwdin's method, and our own script averages over energy, so counts and shares are approximate.", "A shell's centre is the mean energy of the middle 80% of its filled states, over all its element's atoms, and its marks are the means around their 10% and 90% points. Its count includes its share of the bonds, so a formally empty shell has one too.", "Energies are from the valence-band top, and states are counted down to −17 eV. A shell may have gaps between its marks, so its centre is a mean and needn't be a level. Weight in a distant band can pull a mark far out, and the centre too.", "The shares of the highest filled and the lowest empty state are means over any states that are degenerate with them. Those within 0.3 eV can differ, since a flatter band nearby can outweigh that state.", "The rest of the states lies in shells that aren't named, such as most elements' outer s, or in no orbital, as between the atoms. Most metals' empty p shells aren't projected on, so their neighbours' counts and shares take in part of that weight.", "These states are calculated without spin–orbit coupling, which would split Se 4p and Te 5p.", "The remaining notes are on the crystal's structure and ground state.", "Without spin–orbit coupling, a narrow gap in r²SCAN+rVV10 of a compound of Sb, Te, Hg or Tl can be too wide as well as too narrow.", "With spin–orbit coupling a gap in r²SCAN+rVV10 is usually too narrow, so it needn't be nearer the real one than the gap without."], "values": {"filled_shells": {"Zr 4d": {"electrons_per_atom": 2.9, "centre_eV": -2.93, "lower_mark_eV": null, "upper_mark_eV": -1.1}, "Ge 4s": {"electrons_per_atom": 1.6, "centre_eV": -8.16, "lower_mark_eV": -12.9, "upper_mark_eV": -2.8}, "Ge 4p": {"electrons_per_atom": 2.3, "centre_eV": null, "lower_mark_eV": null, "upper_mark_eV": -1.4}, "Te 5s": {"electrons_per_atom": 1.8, "centre_eV": -10.91, "lower_mark_eV": -11.5, "upper_mark_eV": -6.3}, "Te 5p": {"electrons_per_atom": 4.3, "centre_eV": -2.39, "lower_mark_eV": -5.1, "upper_mark_eV": -0.8}, "Se 4p": {"electrons_per_atom": 4.3, "centre_eV": -3.43, "lower_mark_eV": -6.0, "upper_mark_eV": -1.4}}, "shares_within_0.3_eV_of_the_valence_band_top_percent": {"Te 5p": 40, "Se 4p": 32, "Zr 4d": 16, "Ge 4p": 6, "Ge 4s": 4, "the rest": 2}, "shares_within_0.3_eV_of_the_conduction_band_bottom_percent": {"Zr 4d": 51, "Se 4p": 27, "Ge 4p": 7, "Te 5p": 4, "Ge 4s": 3, "the rest": 8}, "shares_of_the_highest_filled_state_percent": {"Se 4p": 39, "Te 5p": 26, "Zr 4d": 15, "Ge 4p": 11, "Ge 4s": 7, "the rest": 2}, "shares_of_the_lowest_empty_state_percent": {"Zr 4d": 52, "Se 4p": 26, "Ge 4p": 7, "Ge 4s": 4, "Te 5p": 2, "the rest": 8}}, "structure": {"cell": {"a": 3.798, "b": 15.056, "c": 10.864}, "sites": [["Zr", "4a", 0, 0.153, 0], ["Ge", "4a", 0, 0.2762, 0.1999], ["Te", "4a", 0, 0.2068, 0.4258], ["Se", "4a", 0, 0.1201, 0.7392], ["Se", "4a", 0, 0.4048, 0.6669], ["Se", "4a", 0, 0.4771, 0.4744]], "relaxed_in": "r²SCAN+rVV10", "starting_structure": "a calculated one from the Open Quantum Materials Database"}, "ground_state": {"method": "r²SCAN+rVV10", "program": "our DFT code", "energy_above_hull_meV_per_atom": 71, "magnetic_order": "none"}, "notes_on_the_results": {"notes": ["Part of Ge 4p lies far down, among the s bands, which pull its lower mark down to −12.1 eV, and can pull its centre too, which comes out at −4.23 eV, so neither is given as a value.", "Part of Zr 4d lies far down, among the s bands, which pull its lower mark down to −8.8 eV, so that isn't given as a value."]}, "run_times": {"this_property": ["Our DFT code, r²SCAN+rVV10 single point with density of states (12 atoms, 192 k-points, 1,125-point k-mesh for the density of states): 2.5 min on 16 vCPUs (Intel Xeon)."]}}